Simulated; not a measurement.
{"material": "amorphous Si₆₅La₁₈Ti₁₁Zr₆ oxide", "nominal_atomic_percent": {"La": 6.19, "O": 65.64, "Si": 22.34, "Ti": 3.78, "Zr": 2.06}, "how_its_cells_were_made": "The learned potential PET-MAD-S 1.6 cooled 6 melts of about 98 atoms (starting temperature 3800 to 4400 K) at 83 to 96 K/ps, with its pressure corrected to DFT's, to 45% of their starting temperature, and then to 300 K in a few ps. VASP, in r²SCAN+rVV10 without spin, then relaxed each glass's atoms and volume at 0 K. Springs kept the hot anions from pairing. So fast a quench leaves more disorder than a real glass has, and the composition may really crystallise or unmix.", "cells": 6, "density": {"method": "The volume that VASP's r²SCAN+rVV10 gave after the learned potential's quench.", "known_error": "It was 4% from the measured density (root mean square) in 45 oxide glasses and dense films.", "g_per_cm3": 3.39}, "thermal_conductivity": {"method": "Calculated by the harmonic theory of Allen and Feldman, in r²SCAN+rVV10 without spin, by our plane-wave PAW DFT code. That relaxed each cell's atoms again at its volume, to 0.003 eV/Å, and found its force constants by perturbation theory, at 500 eV and Γ. They were interpolated to 4×4×4 wavevectors, with the long-ranged forces of the Born charges. A mode's diffusivity sums its couplings to the others by the heat flux, and we gave that sum's delta function a Gaussian's standard deviation of 1.3 to 1.4 meV, which is four spacings of the lower half of the modes. The modes have Bose–Einstein statistics, and the structure is frozen at every temperature. Anharmonicity, the long free paths of sound waves, any electrons' heat and a film's interfaces are left out.", "known_error": "It usually reads low, and it failed its check on films. For about 55 bulk oxide glasses at room temperature, it gave a median 0.8 of the measured value, and 0.65 to 1.1 for eight in ten. About a quarter of those were measured as diffusivities, which we multiplied by our own heat capacities. For 19 oxide and nitride films the median was 0.8 too, but that range was 0.5 to 1.6, and it predicted the changes between one laboratory's films no better than assuming none. In–Zn and In–Ga–Zn oxides read 0.45 to 0.75, and no oxide of Hf or Zr could be checked. Other temperatures are nearly unchecked, and the cold values can be much lower still, as Si₃N₄'s was at 100 K.", "numerical_tests": "In tests on three to fourteen oxide cells each, other k-points, a higher cutoff or HSE06 moved the value at 300 K by under 2%. Twice the atoms moved Al₂O₃'s by 2%, and SiO₂'s by −1 ± 8%. VASP's force constants, with our own sum, agreed within 3% in two cells.", "cautions": ["Some of these results are doubtful; see the notes after them."], "at_300_k_w_per_m_k": 0.705, "its_standard_error_over_the_cells": 0.02, "by_cell_at_300_k_w_per_m_k": {"1": 0.706, "2": 0.69, "3": 0.697, "4": 0.772, "5": 0.704, "6": 0.658}, "thermal_diffusivity_at_300_k_mm2_per_s": 0.37, "by_temperature_w_per_m_k": {"100 K": 0.373, "150 K": 0.502, "200 K": 0.591, "250 K": 0.656, "300 K": 0.705, "400 K": 0.771, "500 K": 0.814, "600 K": 0.841}, "notes_on_the_results": {"cautions": ["In cells 2 and 3, some interpolated modes away from Γ are imaginary, and are left out."]}}, "minimum_thermal_conductivity": {"method": "Cahill and Pohl's formula, for comparison, with the speeds of sound from Voigt's averages of VASP's r²SCAN+rVV10 elastic constants. For those a learned potential proposed how the ions follow a strain.", "known_error": "For about 75 oxides and nitrides, the value at 300 K was a median 1.0 times the measured one, and 0.7 to 1.6 for eight in ten. Such cells' Young's moduli average about a fifth under the measured ones, so the speeds are probably a tenth low.", "longitudinal_and_transverse_speeds_km_per_s": [4.95, 2.74], "at_300_k_w_per_m_k": 0.89, "at_high_temperature_w_per_m_k": 0.99}, "thermodynamics": {"method": "Our harmonic sums over the same r²SCAN+rVV10 modes of our DFT code, at constant volume.", "known_error": "They weren't checked against measurements. They leave out anharmonicity, expansion, the glass transition and the configurational entropy.", "heat_capacity_j_per_g_k": {"100 K": 0.224, "150 K": 0.336, "200 K": 0.427, "250 K": 0.501, "300 K": 0.561, "400 K": 0.649, "500 K": 0.707, "600 K": 0.746}, "vibrational_entropy_at_300_k_j_per_k_and_mole_of_atoms": 16.8, "zero_point_energy_mev_per_atom": 90.6}, "vibrations": {"method": "Our sums over the same harmonic r²SCAN+rVV10 modes and Allen–Feldman diffusivities of our DFT code, with the cells pooled. A participation ratio is 1 where all atoms share a mode's energy equally.", "known_error": "They weren't checked against measurements. In four cells of various glasses, VASP's wavenumbers agreed within about 5 cm⁻¹ (root mean square). So small a cell describes the lowest band poorly, and overstates a localised mode's participation ratio.", "columns": ["per cent of the modes", "their mean diffusivity in mm²/s", "per cent of the conductivity at 300 K", "their mean participation ratio at Γ", "per cent of the infrared intensity at Γ, by the Born charges of every cell"], "by_wavenumber_per_cm": {"0 to 100": [8.2, 0.662, 22.3, 0.24, 0.7], "100 to 200": [14.5, 0.481, 27.7, 0.41, 2.8], "200 to 300": [13.9, 0.366, 18.7, 0.42, 4.1], "300 to 400": [12.6, 0.306, 12.7, 0.41, 7.6], "400 to 500": [11.6, 0.278, 9.2, 0.41, 10.9], "500 to 600": [6.8, 0.204, 3.4, 0.3, 5.0], "600 to 700": [4.9, 0.167, 1.6, 0.24, 5.5], "700 to 800": [5.5, 0.161, 1.4, 0.22, 6.3], "800 to 900": [4.6, 0.088, 0.5, 0.12, 10.8], "900 to 1000": [6.9, 0.155, 1.0, 0.15, 22.3], "1000 to 1100": [6.7, 0.25, 1.2, 0.19, 16.5], "1100 to 1200": [3.3, 0.228, 0.4, 0.1, 6.3], "1200 to 1300": [0.5, 0.108, 0.0, 0.03, 1.3]}}, "dielectric_response": {"method": "Perturbation theory in r²SCAN+rVV10 by our DFT code, on a shifted 2×2×2 mesh, with the ions' part from the harmonic modes at Γ. One soft mode can dominate that part in a cell, so these are medians over every cell.", "known_error": "These weren't themselves checked against measurements. In 356 oxide cells both constants were a median 2% above those of a method in VASP, whose static constant erred by about 25% against measured oxides. That one was 1.6 to 1.8 times too high for five of nine films with much La or Zr, and only 0.4 to 0.6 of the four highest measured constants, those of Nb₂O₅, SrTa₂O₆, LaLuO₃ and a bismuth borate.", "electronic_dielectric_constant": 2.9, "static_dielectric_constant": 9.15, "mean_born_charges_e": {"La": 3.96, "O": -1.89, "Si": 3.36, "Ti": 3.88, "Zr": 4.64}}, "run_times": ["r²SCAN+rVV10 relaxation, perturbation theory with a field and Allen–Feldman sums in our DFT code, 6 runs (96 to 99 atoms): 446 to 566 s each on 16 vCPUs (AMD EPYC)."]}